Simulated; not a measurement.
{"formula": "CaTiPd2", "space_group": "P4/mmm", "property": "plasma frequency and Fermi velocity", "method": {"name": "r²SCAN", "program": "The DFT code and BoltzTraP2 26.3.1", "known_error": "In our tests on 28 metals, its plasma frequencies missed the measured ones by 13% in the median and were mostly too high, most of all in the magnets Fe and FeSn, at 1.7 and 2.6 times the measured."}, "notes": ["BoltzTraP2 interpolated the bands from 252 irreducible k-points. The sums over the Fermi surface are at 300 K, without spin–orbit coupling. The plasma frequency is Drude's, unscreened. All electrons are taken to have one mean free path λ, which isn't calculated. Correlations that make electrons heavier are left out."], "values": {"plasma_frequency_eV": 4.24, "rms_fermi_velocity_1e5_m_per_s": 4.21, "resistivity_times_mean_free_path_1e-16_ohm_m2": 12.7, "lowest_plasma_frequency_eV": 3.08, "highest_plasma_frequency_eV": 4.71, "resistivity_times_mean_free_path_along_best_axis_1e-16_ohm_m2": 11.0, "resistivity_times_mean_free_path_along_worst_axis_1e-16_ohm_m2": 18.3}, "structure": {"cell": {"a": 3.231, "c": 7.144}, "sites": [["Ca", "1a", 0, 0, 0], ["Ti", "1b", 0, 0, 0.5], ["Pd", "2h", 0.5, 0.5, 0.303]], "relaxed_in": "r²SCAN", "starting_structure": "a calculated one, made by putting other elements into a structure from the Materials Project or the Crystallography Open Database and relaxing it with the learned potential PET-OMat"}, "ground_state": {"method": "r²SCAN", "program": "dft", "energy_above_hull_meV_per_atom": 21, "magnetic_order": "none"}, "notes_on_the_results": {"notes": ["The plasma frequency is 4.71 eV in the ab plane and 3.08 along c, with a root mean square of 4.24. On their own k-mesh, these sums have 0.72 states per eV and atom at the Fermi level.", "The resistivity times λ is 11.0 × 10⁻¹⁶ Ω m² in the ab plane and 18.3 along c, with a harmonic mean of 12.7."]}, "run_times": {"this_property": ["r²SCAN single point with band energies, 3 runs (4 atoms, 576 k-points): from 10 s (bands at 105 k-points) to 19 s (bands at 320 k-points) on 4 vCPUs (AMD EPYC), summing to 45 s.", "BoltzTraP2, band interpolation and Boltzmann transport, 2 runs (4 atoms): 5 s (3 bands, 105 irreducible k-points) and 5 s (4 bands, 252 irreducible k-points) on 4 vCPUs (AMD EPYC).", "Together these used 3.7 vCPU-minutes."]}}